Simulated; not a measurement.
{"formula": "Nd3CuSiS7", "space_group": "P6_3", "property": "Pockels effect", "method": {"name": "r²SCAN perturbation theory for χ⁽²⁾, the Raman tensors, the Born charges and the vibrations at Γ, in a clamped cell at 0 K and at low optical frequency", "program": "Our DFT code, with our own scripts for combining those by Veithen, Gonze and Ghosez's formula", "known_error": "In our tests on ten bulk crystals with gaps over 1.5 eV in r²SCAN, a main entry was typically 16% from the measured one and 0.6 to 1.3 times it, but three or four times off against films of AlN and GaN, and other entries were rougher."}, "notes": ["r is in Voigt's notation, with x along a and z along c. Symmetry gives the entries that aren't listed, and all change sign in the inverted crystal.", "Each largest value is over all polarisations of the light and directions of the field. The field's sense, which isn't given, is the one that makes r positive, and its parts' signs follow that.", "A field E changes the refractive index n by −n³rE/2.", "Copper's filled 3d levels lie too high in r²SCAN, which often makes the gap far too narrow, so the electrons' response may be several times too large.", "The tests that give the known error had no compound of Nd.", "The remaining notes are on the crystal's structure and ground state.", "Nd is calculated as trivalent, with its 4f electrons held in the core, so their moment and levels are left out. Its PAW file is pslibrary's, regenerated with an added f projector that was set by agreement with VASP.", "r²SCAN puts Cu's and Ag's filled d levels too high, so such a compound's gap is typically 0.6 to 1.1 eV too narrow, and can close."], "values": {"largest_r_pm_per_V": 1.17, "largest_n3r_pm_per_V": 19.5, "largest_n3r_over_the_permittivity_along_the_field_pm_per_V": 1.26, "of_the_largest_r": {"light_polarised": "along c", "field": "along c", "electrons_part_pm_per_V": 0.19, "ions_part_pm_per_V": 0.98, "clamped_permittivity_along_the_field": 15.4, "vibrations_that_give_most": [{"frequency_cm-1": 139, "part_pm_per_V": 0.42, "kinetic_energy": "60% on S, 28% on Nd and 11% on Si"}, {"frequency_cm-1": 159, "part_pm_per_V": 0.34, "kinetic_energy": "77% on Nd and 20% on S"}, {"frequency_cm-1": 54, "part_pm_per_V": 0.14, "kinetic_energy": "81% on Nd and 14% on S"}]}, "r_pm_per_V": {"r33": -1.17, "r13": 0.26, "r51": -0.04, "r41": 0.03}, "electrons_parts_pm_per_V": {"r33": -0.19, "r13": -0.02, "r51": -0.02, "r41": 0.0}, "ions_parts_pm_per_V": {"r33": -0.98, "r13": 0.28, "r51": -0.01, "r41": 0.03}, "refractive_indices_for_light_polarised": {"across c": 2.628, "along c": 2.557}}, "structure": {"cell": {"a": 10.19, "c": 5.782}, "sites": [["Nd", "6c", 0.1246, 0.357, 0], ["Cu", "2a", 0, 0, 0.4748], ["Si", "2b", "1/3", "2/3", 0.5871], ["S", "2b", "1/3", "2/3", 0.2238], ["S", "6c", 0.087, 0.2506, 0.4844], ["S", "6c", 0.113, 0.5881, 0.7292]], "relaxed_in": "r²SCAN", "starting_structure": "a calculated one from the Materials Project"}, "ground_state": {"method": "r²SCAN", "program": "our DFT code", "energy_above_hull_meV_per_atom": 0, "magnetic_order_without_4f_moments": "none"}, "notes_on_the_results": {"notes": ["The electrons' response keeps r²SCAN's own gap, which is about 1.9 eV on its k-mesh, though a mesh can miss the band edges. The cell is clamped, as above its acoustic resonances, so the part that a piezoelectric strain adds is left out.", "The product n³r is largest for about the same light and field as r.", "The ratio of n³r to the clamped permittivity along the field is largest for about the same light and field as r."]}, "run_times": {"this_property": ["Our DFT code, r²SCAN DFPT Raman tensors and χ⁽²⁾ with their ground state (24 atoms, 36 k-points, 288-point k-mesh for the field's response in a reduced basis): 68 min on 32 vCPUs (AMD EPYC).", "Our DFT code, r²SCAN DFPT Γ-point phonons, permittivity and Born charges with their ground state (24 atoms, 45 k-points, 288-point k-mesh for the field's response in a reduced basis): 25 min on 16 vCPUs (AMD EPYC).", "Together these used 43 vCPU-hours."]}}